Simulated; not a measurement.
{"formula": "LiGeBr3", "space_group": "R3c", "property": "band gap", "method": {"name": "HSE06, without phonons or spin–orbit coupling, but for the values that name the coupling", "program": "dft", "known_error": "In our tests on 31 oxides and halides of Zn, Cd, Ga, In, Ge, Sn or Sb, HSE06's gap was nearly always narrower than the measured one, by 0.55 eV on average."}, "notes": ["HSE06's band edges were sought on its k-mesh, at points where the ground state's bands lie at or near their edges, and where its own levels pointed to a narrower gap. So a place that symmetry doesn't fix is usually taken from those bands, and is only rough.", "If this is a halide perovskite, its gap with the coupling is far too narrow: in our tests by 0.5 eV with germanium, and in static cubic cells by 1.1 to 2.1 with tin and 1.5 with lead.", "Coordinates of k are in the reciprocal axes of the conventional cell."], "caution": "The crystal's structure or ground state is in some doubt; see the notes after the results.", "values": {"band_gap_eV": 3.5, "gap_type": "indirect", "valence_top_at": "Γ", "conduction_bottom_at": "near k = (0, 0.33, 0.5)", "least_direct_gap_eV": 3.55, "least_direct_gap_at": "Γ", "band_gap_with_spin_orbit_eV": 3.45}, "structure": {"cell": {"a": 6.995, "c": 19.522}, "sites": [["Li", "6a", 0, 0, 0], ["Ge", "6a", 0, 0, 0.1722], ["Br", "18b", 0.0131, 0.3882, 0.2633]], "relaxed_in": "r²SCAN+rVV10", "starting_structure": "a calculated one, made by putting other elements into a structure from the Materials Project or the Crystallography Open Database and relaxing it with the learned potential PET-OMat"}, "ground_state": {"method": "r²SCAN+rVV10", "program": "dft", "energy_above_hull_meV_per_atom": 17, "band_gap_eV": 3.0, "magnetic_order": "none"}, "notes_on_the_results": {"notes": ["The gap with spin–orbit coupling is HSE06's, less the 0.05 eV that the coupling takes from the gap in r²SCAN on this structure.", "In r²SCAN the coupling makes the gap direct.", "The remaining notes are on the crystal's structure and ground state.", "Another structure of this formula, one built by analogy with a form of RbGeBr₃, in space group Pna2_1, lies 8 meV per atom below the crystal."]}, "run_times": {"this_property": ["HSE06 single point with band energies (10 atoms, 50 k-points, bands at 2 k-points): 25 s on 16 vCPUs (AMD EPYC).", "r²SCAN single point, 2 runs (10 atoms): 10 s (50 k-points) and 16 s (162 k-points) on 4 vCPUs (Intel Xeon).", "r²SCAN single point with band energies, 3 runs (10 atoms, 50 k-points): from 8 s (bands at 11 k-points) to 17 s (bands at 14 k-points) on 4 vCPUs (Intel Xeon), summing to 40 s.", "r²SCAN+SOC single point with band energies (10 atoms, 50 k-points, with a search for the band edges over many further k-points): 24 s on 16 vCPUs (Intel Xeon).", "Together these used 17 vCPU-minutes.", "Of these, the runs added for a study of the band edges with spin–orbit coupling (methods run: r²SCAN, r²SCAN+SOC) used 11 vCPU-minutes.", "A calculation may also rest on runs that weren't added for it."]}}